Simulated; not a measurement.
{"formula": "BaGeSiS4", "space_group": "P2_1/m", "property": "point defect", "of": {"defect": "Si vacancy"}, "method": {"name": "r²SCAN+rVV10 supercell at one k-point, searched from several starting structures in PBEsol, corrected for its size, and set against HSE06's band edges", "program": "VASP 6.6.1, with our DFT code for the band edges and the permittivity, and pydefect 0.10.1 for the correction", "known_error": "This sort of defect wasn't checked systematically, but donors' levels deeper than 0.1 eV were 0.4 eV from measured ones on average, and anion vacancies' 0.6 eV, and localised holes were up to 0.8 eV too deep; formation energies were 0.5 eV off for Schottky and Frenkel pairs, nearly all in halides, and a like calculation of neutral oxygen vacancies was 0.8 eV off."}, "notes": ["Charges from +2 to −4 were calculated, in a supercell of 56 atoms whose images lie 11.0 Å apart. There, at one mean-value k-point, away from Γ, VASP relaxed 47 defect structures with PBEsol, and then, with r²SCAN+rVV10, the best at each charge that the defect held. A relaxation stops, often at its first step in the second functional, once it is predicted to gain under 4 meV more in the first or 8 meV in the second, and that gain is counted. One that runs out of steps may have up to 50 meV left. The size correction (after Kumagai and Oba) uses a static permittivity of 7.6 to 13.4 by axis.", "The remaining notes are on the crystal's structure and ground state.", "The gap in r²SCAN+rVV10 is typically 20 to 30% too narrow, by our tests."], "caution": "Some of these results are doubtful; see the notes after them.", "structure": {"cell": {"a": 7.403, "b": 6.544, "c": 7.725, "beta": 108.06}, "sites": [["Ba", "2e", 0.012, 0.25, 0.2469], ["Ge", "2e", 0.4877, 0.25, 0.2362], ["Si", "2e", 0.309, 0.25, 0.7721], ["S", "2e", 0.072, 0.25, 0.8646], ["S", "2e", 0.585, 0.25, 0.9694], ["S", "4f", 0.2856, 0.5049, 0.5933]], "relaxed_in": "r²SCAN+rVV10", "starting_structure": "a calculated one from the Alexandria database"}, "values": {"host_band_gap_eV": 3.4, "stable_charges": [2, 1, 0, -2, -3, -4], "transition_levels": [{"charges": "+2/+1", "above_valence_band_eV": 0.57, "below_conduction_band_eV": 2.83}, {"charges": "+1/0", "above_valence_band_eV": 0.65, "below_conduction_band_eV": 2.75}, {"charges": "0/-2", "above_valence_band_eV": 1.77, "below_conduction_band_eV": 1.63}, {"charges": "-2/-3", "above_valence_band_eV": 2.79, "below_conduction_band_eV": 0.61}, {"charges": "-3/-4", "above_valence_band_eV": 2.82, "below_conduction_band_eV": 0.58, "kind": "hole localised at the defect"}], "formation_energy_with_fermi_level_at_valence_band_top_eV": {"+2": 1.18, "+1": 1.75, "0": 2.4, "-1": 4.33, "-2": 5.94, "-3": 8.73, "-4": 11.55}, "formation_energy_with_fermi_level_in_mid_gap_eV": 2.4, "growth_for_these_energies": {"favours_the_defect": "most", "chemical_potentials_from_elements_at_0_K_eV": {"Si": -1.15}, "in_equilibrium_with": ["the phases into which the crystal would decompose, in its place", "elemental Ge", "solid BaGe₂S₅ from the Materials Project", "solid BaSi₂S₅ (structure by analogy)"]}, "unpaired_electrons": {"+2": 0, "+1": 1, "0": 0, "-2": 0, "-3": 1, "-4": 0}, "capture_of_a_carrier": {"charge_before": -1, "captures": "electron", "zero_phonon_line_eV": 1.79, "relaxation_energy_eV": 0.8, "mean_phonon_energy_meV": 30, "huang_rhys_factor": 26.5, "classical_barrier_to_nonradiative_capture_eV": 0.31, "emission_peak_if_radiative_eV": 1.0, "emission_width_at_300_K_eV": 0.5}}, "ground_state": {"method": "r²SCAN+rVV10", "program": "our DFT code", "energy_above_hull_meV_per_atom": 30, "magnetic_order": "none"}, "notes_on_the_results": {"notes": ["Aligned by the mean electrostatic potential, HSE06's valence-band top lies 0.39 eV below r²SCAN+rVV10's, and its conduction-band bottom 0.25 eV above r²SCAN+rVV10's, whose gap is 2.76 eV with the supercell's settings. Unless it is said below, a deep level stays put while those edges move, so its depth changes by that edge's shift.", "The level (0/−2) takes more than one electron at once (negative U), and there the charge −1 lies 0.16 eV higher. At the level (−3/−4) the hole is localised on a pair of S that were 3.56 Å apart. Its energy is taken from the orbital that it empties, in the distorted cell with that orbital filled, since r²SCAN would spread it out, and moves with the valence-band top from r²SCAN to HSE06.", "At a charge of −4, one Ge atom nearby moves 1.4 Å towards the site, and then has 2 S at 2.32 Å, while one other Ge atom moves 1.2 Å towards the site. At a charge of −2, one Ge atom nearby moves 1.7 Å towards the site, and then has 3 S at 2.32 to 2.40 Å, and two S have formed a bond of 2.07 Å. At a charge of 0, one S atom nearby moves 1.8 Å towards the site, and then has 2 S at 2.06 Å. At a charge of +1, with one unpaired electron and 58% of the atoms' spin on two S, one S atom nearby moves 1.8 Å, into the empty site, and then has 2 S at 2.01 Å. At a charge of +2, one S atom nearby moves 2.0 Å, into the empty site, and then has 3 S at 2.02 to 2.11 Å. At a charge of −3 the defect has the localised hole. It is shared by two S, which close from 3.56 to 3.22 Å and hold 40% and 34% of its orbital.", "These energies put the crystal 30 meV per atom above its competing phases of other formulas, so it is taken as level with them, which narrows the chemical potentials' range or fixes them.", "At a charge of −1 the defect can capture an electron from the conduction-band bottom, which frees 1.79 eV. The atoms then move, by 6.0 amu^½ Å in mass-weighted distance, and give 0.80 eV to phonons, so the emission peaks at 1.00 eV. Of that relaxation, 0.16 eV is the correction for the cell's size, mostly for the ions' polarisation beyond it. The motion and its forces are only those within the cell. By the forces that set off that motion, the phonons' mean energy is 30 meV, and so the Huang–Rhys factor is 26. That makes the band 0.36 eV wide at half its height in the cold, and 0.50 eV at 300 K. The two states' parabolas cross 0.31 eV up, which is the classical barrier to capture without light. Any error in HSE06's gap passes into these energies. This capture is at the level (−1/−2), 1.61 eV above the valence-band top and 1.79 eV below the conduction-band bottom. That isn't among the levels above, since the state at a charge of −1 misses being stable by 0.16 eV where it comes nearest. In that state, with one unpaired electron and 80% of the atoms' spin on two S, one Ge atom nearby moves 1.8 Å towards the site, and then has 3 S at 2.31 to 2.45 Å, and two S have formed a bond of 2.04 Å. Stiff modes rule the phonons' mean energy, so the Huang–Rhys factor is a lower bound. The electron is taken from its band's edge, though by this method it first traps itself in this crystal, by 0.25 eV, which would lower the zero-phonon line by as much. In our tests in GaN, this method's emission peaks were 0.15 to 0.9 eV too low.", "At a charge of +2 at least one starting structure didn't settle, or rearranged the whole cell, and is left out. At a charge of −2 or above, the vacancy's holes can bond the anions around it in many ways. So further starting structures brought those anions together, or moved one towards the empty site. The most promising new structures, if any, were also relaxed in r²SCAN+rVV10, and count where it finds them clearly lower. A still lower one isn't ruled out.", "By this method a hole also traps itself in the perfect crystal, by 0.30 eV, so no more than the rest of its depth binds it to the defect.", "With the Fermi level less than 0.51 eV below the conduction-band bottom its energy is below zero, so it would form until it had pushed the Fermi level back.", "The size correction reaches 3.2 eV, so the energy at a charge of −4 is less sure. The charges +1 and −3 are stable by 0.04 eV at most, which is within this method's error, so they may not all be stable. At a charge of +2 it has in effect become S on Si's site beside a vacancy of S. No barrier to that change was calculated, so a plain vacancy may persist, with other levels. Only the nearest neighbours are listed, so longer bonds may be left out. HSE06 often makes so wide a gap too narrow, by a few tenths of an eV or, in the widest, by over 2 eV, so levels may lie further from one edge or both than is given, and one just inside the true gap may be missed. The edges' error also passes into the formation energies of charged states, and of those with a shallow or localised carrier."]}, "run_times": {"this_property": ["Our DFT code, r²SCAN single point (14 atoms, 24 k-points): 11 s on 4 vCPUs (AMD EPYC).", "Our DFT code, r²SCAN single point (14 atoms, 120 k-points): 14 s on 16 vCPUs (AMD EPYC).", "Our DFT code, r²SCAN single point with band energies, 2 runs (14 atoms, 24 k-points): 6 s (bands at 40 k-points) and 12 s (bands at 85 k-points) on 16 vCPUs (AMD EPYC).", "Our DFT code, r²SCAN single point with band energies, 3 runs (14 atoms): from 15 s (24 k-points, bands at 20 k-points) to 21 s (24 k-points, bands at 36 k-points) on 4 vCPUs (AMD EPYC), summing to 53 s.", "Our DFT code, HSE06 single point with band energies (14 atoms, 24 k-points, bands at 4 k-points): 1.7 min on 16 vCPUs (AMD EPYC).", "Our DFT code, r²SCAN DFPT Γ-point phonons, permittivity and Born charges with their ground state (14 atoms, 40 k-points, further k-points of its own for the field's response): 46 s on 16 vCPUs (AMD EPYC).", "pydefect, finite-size charge corrections, 57 runs: 2 to 4 s each on 4 vCPUs, summing to 2.2 min.", "Its runs, timed or not, include those on the perfect crystal, and any on an element, but not those behind its hull of competing phases."]}}